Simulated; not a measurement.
{"formula": "Mn5Ga2Si", "space_group": "I4/mmm", "property": "Bader charges", "method": {"name": "r²SCAN, with Bader's analysis of the density", "program": "our DFT code", "known_error": "In our tests on over 100 crystals, our DFT code's and VASP's mean charges of an element differed by 0.01 e in the median, and by about 0.3 e at most, in perchlorates, where our DFT code's match a calculation with all the electrons."}, "notes": ["Sites are numbered by element in the order of the structure's list, and are given only where an element's atoms differ by 0.05 e or more.", "A Bader charge is not an oxidation state: in a salt it's usually smaller, and in an alloy it also counts how the atoms share the space.", "Our own script averages the atoms' charges, and gives any maximum of the density on a bond between two like atoms of a non-metal or metalloid to those atoms.", "Electrons between the atoms, as in an electride, count as an atom's unless the density has a maximum there.", "The remaining notes are on the crystal's structure and ground state.", "r²SCAN can give a metal moments that are too large, or that the real one lacks, and can choose the wrong order.", "r²SCAN's large moments on Mn made several metals' volumes over 5% too large in our tests."], "caution": "The crystal's structure or ground state is in some doubt; see the notes after the results.", "values": {"mean_charges_e": {"Mn": 0.23, "Ga": -0.24, "Si": -0.65}, "charges_of_unlike_sites_e": {"Mn1": 0.37, "Mn2": 0.19}, "mean_basin_volumes_Å3": {"Mn": 11.7, "Ga": 14.3, "Si": 15.2}}, "structure": {"cell": {"a": 3.744, "c": 14.625}, "sites": [["Mn", "2a", 0, 0, 0], ["Mn", "8g", 0, 0.5, 0.1214], ["Ga", "4e", 0, 0, 0.2485], ["Si", "2b", 0, 0, 0.5]], "relaxed_in": "r²SCAN", "starting_structure": "a calculated one from the Alexandria database"}, "ground_state": {"method": "r²SCAN", "program": "our DFT code", "energy_above_hull_meV_per_atom": 48, "magnetic_order": "ferrimagnetic", "kind_of_order_is_decided_in_this_method": false}, "notes_on_the_results": {"notes": ["The remaining notes are on the crystal's structure and ground state.", "The magnetic order is undecided, since the lowest states are too close to rank with confidence."]}, "run_times": {"this_property": ["Our DFT code, r²SCAN single point with Bader charges (8 atoms, 800 k-points, spin-polarised): 52 s on 4 vCPUs (AMD EPYC)."]}}